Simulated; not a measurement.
{"formula": "DyCuSn", "space_group": "P6_3mc", "property": "electric field gradients and quadrupole couplings", "method": {"name": "r²SCAN", "program": "our DFT code", "known_error": "In our tests on 74 crystals, 83 quadrupole couplings of various elements lay typically 10% from the measured ones, and within 25% four times in five, though small ones can be far off."}, "notes": ["The gradients are for atoms at rest. Vzz is the tensor's principal value of largest size. A coupling is the size of eQVzz/h, for the isotope's tabulated quadrupole moment Q (Stone, IAEA, INDC(NDS)-0833, 2021).", "Spin–orbit coupling is left out, which can move the gradients at and beside Sn. In our tests it moved some heavy elements' by next to nothing, and Bi's in Bi₂Se₃ by over half.", "In our tests on five metals of lanthanides with 4f in the core, each relaxed in both codes, our DFT code's and VASP's gradients at atoms other than the lanthanide and Pt differed by up to a quarter, and small ones and their asymmetries by more.", "Any hyperfine field from the 4f moments of Dy is left out.", "The remaining notes are on the crystal's structure and ground state.", "Dy is calculated as trivalent, with its 4f electrons held in the core, so their moment and levels are left out. Its PAW file is pslibrary's, regenerated with an added f projector that was set by agreement with VASP.", "The ground state's values with spin–orbit coupling are our DFT code's without it, plus the changes that VASP finds in r²SCAN, since our DFT code can't add it with our PAW files that hold 4f electrons in the core."], "caution": "Some of these results are doubtful; see the notes after them.", "structure": {"cell": {"a": 4.503, "c": 7.277}, "sites": [["Dy", "2a", 0, 0, 0], ["Cu", "2b", "1/3", "2/3", 0.1739], ["Sn", "2b", "1/3", "2/3", 0.7693]], "relaxed_in": "r²SCAN", "starting_structure": "a calculated one from the Materials Project"}, "values": {"sites": {"Dy": {"Vzz_1e21_V_per_m2": null}, "Cu": {"Vzz_1e21_V_per_m2": 0.23, "asymmetry": 0.0, "Vzz_axis": "along c (towards a neighbouring Sn)", "isotope": "63Cu", "quadrupole_coupling_size_MHz": 1.22, "highest_NQR_line_MHz": 0.611}, "Sn": {"Vzz_1e21_V_per_m2": 7.49, "asymmetry": 0.0}}}, "ground_state": {"method": "r²SCAN", "program": "our DFT code", "energy_above_hull_meV_per_atom": 0, "magnetic_order_without_4f_moments": "none"}, "notes_on_the_results": {"notes": ["In 10²¹ V/m², Vzz comes out as −3.31 (asymmetry 0.00) at Dy. That isn't given as a value, since the 4f electrons are frozen as a round shell, which leaves out their own gradient.", "At Cu, a coarser mesh of k-points changes the gradient by 9%.", "By Löwdin's projections, Cu's d orbitals hold 9.72 electrons, and dxy + dx²−y² − (dxz + dyz)/2 − dz² is −0.04, with z along the axis of Vzz. These counts move charge from anions to cations, so they compare only between sites with like neighbours, and to about 0.03 electron. A positive imbalance makes Vzz more positive, but uneven p orbitals, which aren't counted, often outweigh it.", "At Sn, a coarser mesh of k-points may change the gradient by up to a quarter, or by 0.04 × 10²¹ V/m² where it is small."]}, "run_times": {"this_property": ["Our DFT code, r²SCAN single point with electric field gradients, 2 runs (6 atoms): 27 s (1,764 k-points) and 43 s (3,564 k-points) on 4 vCPUs (AMD EPYC).", "Our DFT code, r²SCAN single point (6 atoms, 847 k-points): 20 s on 4 vCPUs (AMD EPYC).", "Together these used 6.0 vCPU-minutes."]}}